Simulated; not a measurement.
{"formula": "ScRe2O6", "space_group": "P2_1/c", "property": "plasma frequency and Fermi velocity", "method": {"name": "r²SCAN", "program": "The DFT code and BoltzTraP2 26.3.1", "known_error": "In our tests on 28 metals, its plasma frequencies missed the measured ones by 13% in the median and were mostly too high, most of all in the magnets Fe and FeSn, at 1.7 and 2.6 times the measured."}, "notes": ["BoltzTraP2 interpolated the bands from 773 irreducible k-points. The sums over the Fermi surface are at 300 K, without spin–orbit coupling. The plasma frequency is Drude's, unscreened. All electrons are taken to have one mean free path λ, which isn't calculated. Correlations that make electrons heavier are left out."], "values": {"plasma_frequency_eV": 2.19, "rms_fermi_velocity_1e5_m_per_s": 2.47, "resistivity_times_mean_free_path_1e-16_ohm_m2": 27.4, "lowest_plasma_frequency_eV": 0.65, "highest_plasma_frequency_eV": 2.66, "resistivity_times_mean_free_path_along_best_axis_1e-16_ohm_m2": 18.0, "resistivity_times_mean_free_path_along_worst_axis_1e-16_ohm_m2": 311}, "structure": {"cell": {"a": 7.485, "b": 4.815, "c": 5.613, "beta": 97.89}, "sites": [["Sc", "2a", 0, 0, 0], ["Re", "4e", 0.3509, 0.0093, 0.3722], ["O", "4e", 0.1185, 0.6753, 0.8261], ["O", "4e", 0.2536, 0.2175, 0.0793], ["O", "4e", 0.4299, 0.7328, 0.1579]], "relaxed_in": "r²SCAN", "starting_structure": "a calculated one from the Materials Project"}, "ground_state": {"method": "r²SCAN", "program": "dft", "energy_above_hull_meV_per_atom": 4, "magnetic_order": "none"}, "notes_on_the_results": {"notes": ["The plasma frequency is 2.66 eV along c, 2.63 along b and 0.65 normal to the bc plane, with a root mean square of 2.19. On their own k-mesh, these sums have 0.33 states per eV and atom at the Fermi level.", "The resistivity times λ is 18.0 × 10⁻¹⁶ Ω m² along b, 19.8 along c and 311 normal to the bc plane, with a harmonic mean of 27.4."]}, "run_times": {"this_property": ["r²SCAN single point with band energies, 5 runs (18 atoms, 210 k-points): from 10 s (bands at 111 k-points) to 32 s (bands at 773 k-points) on 16 vCPUs (AMD EPYC), summing to 1.7 min.", "BoltzTraP2, band interpolation and Boltzmann transport, 3 runs (18 atoms): from 2 s (5 bands, 111 irreducible k-points) to 4 s (6 bands, 773 irreducible k-points) on 4 vCPUs (Intel Xeon), summing to 9 s.", "Together these used 28 vCPU-minutes."]}}